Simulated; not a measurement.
{"series": "Guests making the same hops into vacancies of amorphous Pd₈₀Si₂₀, in which only the guest changes", "guest": "In", "host": "amorphous Pd₈₀Si₂₀", "what": "One In atom on a site of Pd, hopping into a vacancy of that site's element beside it. A real glass needn't diffuse by vacancies, which can close up, above all when it's warm.", "method": "Plane-wave PAW DFT in our DFT code, in neutral cells at the host's own lattice, with a Gaussian smearing of 0.1 eV and no vibrational terms. r²SCAN relaxed the atoms to about 0.025 eV/Å, and ran climbing-image elastic bands to 0.06, at the one k-point (¼, ¼, ¼) and without the program's default test that a top has only one unstable direction. Its energies are single points with a search for lower electronic states, on a shifted 2×2×2 mesh, with a smooth cutoff centred on 510 eV, and are extrapolated to no smearing. PBEsol and RPBE have the same structures, scaled to the host's volume in that functional, with no relaxation or search of their own, so a very low barrier can come out negative. They start from r²SCAN's state, or for a foreign guest from V to Ni afresh, with a moment on it.", "search": "The learned potential PET-MAD-S 1.6 tried 24 random vacancies, each with up to three of its nearest like atoms. 17 stayed open at both ends of a hop with a barrier, and each took its easiest such hop. r²SCAN ran 12 of them for the host's own atom, and these are among those that it confirmed. So they aren't a fair sample of all its sites, and probably favour that atom over a guest. A guest starts from that atom's band. The potential also relaxed three bowed paths for it, and r²SCAN ran the lowest that went another way, if that was about as low. Other neighbours' hops, and the vacancy's way back round the guest, weren't tried.", "definitions": "The substitution energy is that of exchanging a host atom for the guest, with both elements as reservoirs. It and the binding count from any lower state to which the host relaxed once its atom was put back (host_settled_by_eV). A vacancy's formation energy is against its own element too. The binding is positive where the guest makes the vacancy cheaper to form. The barrier is the path's top over its start. The activation over the host's own atom is the guest's barrier, less that atom's on the same hop and less the binding. An element's reference is its crystal, relaxed in each functional: body-centred tetragonal In; face-centred cubic Pd (μB an atom: 0.4 in r²SCAN, 0.2 in PBEsol, 0.4 in RPBE, though the real metal is no magnet). A rate is (kT/h) exp(−barrier/kT), with that prefactor assumed, for a guest that is already at the start. It ignores the hop back, and so is no rate of diffusion. Neighbours lie within 0.45 Å of the sum of the two covalent radii. Charges and volumes are Bader's, and are null where the program warned of unstable basins at or beside the guest, and for Be, whose charges proved erratic. Moments are Hirshfeld's, and in a host that is otherwise no magnet a small one on the cell alone may be an artefact. atoms_near lists those within 3.6 Å of the guest, by their x, y and z from it in Å. band is at the one k-point, and gives each image's distance of the guest from its start in Å, and its energy in eV. Of the other bands, an unfinished one was usually stopped as too high, so its top is no saddle, and one to no well ends under 0.05 eV below its top. band's_warnings are the program's own codes. estimated_change_at_a_relaxed_volume_eV comes from the pressures and the bulk modulus, and isn't included in any value.", "lab_check": "This missed its check. In 16 cases in Pd–Cu–Si and Fe–Ni–B glasses, changes between guests in the main method's mean activation over the host's own atom were set against those in measured activation energies of diffusion (as tabulated by Faupel et al., Rev. Mod. Phys., 2003). They were off by a mean of 0.92 eV, or 105% of their measured size, and 20 of the 45 over 0.3 eV had the right sign. No barrier, binding, substitution energy or vacancy's energy was checked by itself.", "known_errors": "Sites differ, and one guest's barriers in one host scatter by a median 60% of their mean. A missed path leaves a barrier too high. Twice as many bowed paths from another seed moved 48 barriers by a mean of 0.000 eV (0.0% of their mean size). Going from the one k-point to the mesh moved 1309 barriers of voids and vacancies by a mean of 0.05 eV (5% of their mean size), and a 3×3×3 mesh then moved 16 voids' barriers by a mean of 0.02 eV (1% of their mean size). VASP's r²SCAN, on the same structures, differed from 23 barriers by a mean of 0.005 eV (0.5% of their mean size). The test of a top's order left 13 voids' barriers unchanged, 12 of them in metallic glasses. Three more, in trial cells of nitrides, gave no comparison, as the repeat found a lower start. No larger cell was tried.", "the_host": {"cells": "3 periodic cells with no surface, chosen from four or five for a low energy and no strong Bragg peak, though so small a cell can be partly ordered or demixed. Learned potentials quenched them from the melt (NEP89, under 1 GPa, at about 2 and 8 K/ps). The learned PET-MAD-S 1.6 annealed each briefly and kept whichever of 490 or more local disturbances, swaps of unlike atoms among them, lowered it, and r²SCAN relaxed it to about zero stress. Such a glass can still settle further, and a deposited film can be more porous, less pure or crystalline.", "atoms_in_a_cell": {"Pd": 80, "Si": 20}, "in_r²SCAN_without_spin": {"density_g_cm3": 10.2, "one_cell's_rough_bulk_modulus_GPa": 170, "states_at_the_Fermi_level_per_eV_and_atom": 0.42, "mean_Bader_charges_e": {"Pd": -0.27, "Si": 1.08}}}, "over_the_hops": {"on_Pd_sites": {"substitution_energy_eV": {"count": 4, "mean": {"r²SCAN": -0.19, "PBEsol": -0.18, "RPBE": -0.05}, "r²SCAN's_range": [-0.87, 0.63], "r²SCAN's_standard_error": 0.34, "methods'_agreement_beyond_0.05_eV": {"on_each_member's_sign": {"agree": 4, "disagree": 0}, "on_each_pair's_order": {"agree": 6, "disagree": 0}}}, "binding_to_the_vacancy_eV": {"count": 2, "mean": {"r²SCAN": 0.19, "PBEsol": 0.16, "RPBE": 0.19}, "r²SCAN's_range": [0.17, 0.21], "r²SCAN's_standard_error": 0.02, "methods'_agreement_beyond_0.05_eV": {"on_each_member's_sign": {"agree": 2, "disagree": 0}, "on_each_pair's_order": {"agree": 0, "disagree": 0, "too_close_to_tell": 1}}}, "barrier_eV": {"count": 2, "mean": {"r²SCAN": 0.14, "PBEsol": 0.17, "RPBE": 0.11}, "r²SCAN's_range": [0.09, 0.19], "r²SCAN's_standard_error": 0.05, "methods'_agreement_beyond_0.05_eV": {"on_each_member's_sign": {"agree": 2, "disagree": 0}, "on_each_pair's_order": {"agree": 0, "disagree": 0, "too_close_to_tell": 1}}}, "activation_over_the_host's_own_atom_eV": {"count": 2, "mean": {"r²SCAN": -0.37, "PBEsol": -0.24, "RPBE": -0.39}, "r²SCAN's_range": [-0.41, -0.34], "r²SCAN's_standard_error": 0.03, "methods'_agreement_beyond_0.05_eV": {"on_each_member's_sign": {"agree": 2, "disagree": 0}, "on_each_pair's_order": {"agree": 1, "disagree": 0}}}}}, "hops": [{"hop": 1, "cell": 1, "between_sites_of": "Pd", "no_barrier": "The guest hardly rests at its start, as its path rises by under 0.05 eV, on the band or in the single points.", "no_binding": "The guest's places with and without the vacancy are 1.1 Å apart, so the difference between two sites might count as binding.", "doubts": ["Some of these results are doubtful; see the notes after them."], "substitution_energy_eV": {"r²SCAN": -0.87, "PBEsol": -0.85, "RPBE": -0.7}, "barrier_of_the_host's_own_atom_eV": {"r²SCAN": 0.18, "PBEsol": 0.19, "RPBE": 0.17}, "vacancy's_formation_energy_with_no_guest_eV": {"PBEsol": 1.27, "RPBE": 0.98}, "in_r²SCAN": {"with_no_vacancy": {"distance_from_the_site_Å": 0.1, "neighbours": {"Pd": {"count": 11, "shortest_Å": 2.69, "mean_Å": 2.88}, "Si": {"count": 1, "shortest_Å": 2.95, "mean_Å": 2.95}}, "charge_e": 0.81, "volume_Å³": 15.5, "moment_μB": 0.0}, "at_the_start": {"neighbours": {"Pd": {"count": 7, "shortest_Å": 2.62, "mean_Å": 2.74}}, "charge_e": 0.82, "volume_Å³": 16.8, "moment_μB": 0.0, "atoms_near": "Pd -0.79 2.37 0.79; Pd 0.00 -2.58 -0.69; Pd 1.33 -1.74 1.62; Pd -0.07 -0.41 -2.71; Pd -0.27 0.32 2.75; Pd 0.96 2.09 -1.58; Pd -1.59 -1.85 1.50; Si -1.44 2.21 -1.59; Si 3.03 -0.78 -0.01; Pd -2.79 0.41 -2.14; Pd 2.75 0.06 -2.23"}}, "notes_on_the_results": {"doubts": ["At the start, a host atom lies over 1 Å from its place in the hop of the host's own atom."]}}, {"hop": 2, "cell": 1, "between_sites_of": "Pd", "doubts": ["Some of these results are doubtful; see the notes after them."], "barrier_eV": {"r²SCAN": 0.19, "PBEsol": 0.17, "RPBE": 0.17}, "end_over_start_eV": {"r²SCAN": 0.18, "PBEsol": 0.19, "RPBE": 0.16}, "substitution_energy_eV": {"r²SCAN": -0.63, "PBEsol": -0.62, "RPBE": -0.48}, "binding_to_the_vacancy_eV": {"r²SCAN": 0.21, "PBEsol": 0.17, "RPBE": 0.22}, "activation_over_the_host's_own_atom_eV": {"r²SCAN": -0.34, "PBEsol": -0.1, "RPBE": -0.37}, "barrier_of_the_host's_own_atom_eV": {"r²SCAN": 0.32, "PBEsol": 0.11, "RPBE": 0.32}, "vacancy's_formation_energy_with_no_guest_eV": {"r²SCAN": 1.43, "PBEsol": 1.51, "RPBE": 1.29}, "log10_of_the_hop's_rate_per_s": {"100 °C": {"r²SCAN": 10.3, "PBEsol": 10.6, "RPBE": 10.6, "spread": 0.3}, "400 °C": {"r²SCAN": 11.7, "PBEsol": 11.9, "RPBE": 11.9, "spread": 0.2}}, "in_r²SCAN": {"with_no_vacancy": {"distance_from_the_site_Å": 0.1, "neighbours": {"Pd": {"count": 11, "shortest_Å": 2.65, "mean_Å": 2.87}, "Si": {"count": 1, "shortest_Å": 2.92, "mean_Å": 2.92}}, "charge_e": 0.82, "volume_Å³": 14.9, "moment_μB": 0.0}, "at_the_start": {"neighbours": {"Pd": {"count": 11, "shortest_Å": 2.66, "mean_Å": 2.96}}, "charge_e": 0.83, "volume_Å³": 16.9, "moment_μB": 0.0}, "at_the_top": {"neighbours": {"Pd": {"count": 6, "shortest_Å": 2.6, "mean_Å": 2.8}}, "charge_e": 0.81, "volume_Å³": 17.9, "moment_μB": 0.0, "atoms_near": "Pd 0.69 -2.14 1.32; Pd -0.60 2.10 -1.46; Pd 1.86 0.31 1.98; Pd -1.27 -2.46 -0.60; Pd -1.54 -0.31 -2.47; Pd -1.35 -0.47 2.69; Si -2.79 1.12 -0.90; Si 0.48 2.24 2.24; Pd 1.98 2.65 0.52; Si 0.63 0.84 -3.21; Si 1.22 -3.15 -0.85; Pd 3.06 -1.86 -0.14"}, "moving_most_across_the_top": "the guest", "at_the_end": {"neighbours": {"Pd": {"count": 6, "shortest_Å": 2.62, "mean_Å": 2.81}, "Si": {"count": 1, "shortest_Å": 2.91, "mean_Å": 2.91}}, "charge_e": 0.79, "volume_Å³": 18.0, "moment_μB": 0.0}, "jump_Å": 1.58, "neighbours_left_behind": 6, "other_atoms_that_moved_over_1_Å": [], "band": [[0.0, 0.0], [0.0, 0.0], [0.2, 0.04], [0.4, 0.09], [0.6, 0.14], [0.7, 0.18], [0.9, 0.19], [1.1, 0.18], [1.3, 0.17], [1.6, 0.16]], "moved_with_spin": false, "rise_in_the_cell's_pressure_from_start_to_top_GPa": 0.01, "estimated_change_at_a_relaxed_volume_eV": {"barrier": 0.0}}, "notes_on_the_results": {"doubts": ["The end lies under 0.05 eV below the top, on the band or in the single points, so the guest may fall straight back."]}}, {"hop": 3, "cell": 2, "between_sites_of": "Pd", "barrier_eV": {"r²SCAN": 0.09, "PBEsol": 0.17, "RPBE": 0.05}, "end_over_start_eV": {"r²SCAN": -0.8, "PBEsol": -0.75, "RPBE": -0.76}, "substitution_energy_eV": {"r²SCAN": 0.1, "PBEsol": 0.13, "RPBE": 0.24}, "binding_to_the_vacancy_eV": {"r²SCAN": 0.17, "PBEsol": 0.16, "RPBE": 0.16}, "activation_over_the_host's_own_atom_eV": {"r²SCAN": -0.41, "PBEsol": -0.37, "RPBE": -0.42}, "barrier_of_the_host's_own_atom_eV": {"r²SCAN": 0.32, "PBEsol": 0.37, "RPBE": 0.31}, "vacancy's_formation_energy_with_no_guest_eV": {"r²SCAN": 1.72, "PBEsol": 1.92, "RPBE": 1.55}, "log10_of_the_hop's_rate_per_s": {"100 °C": {"r²SCAN": 11.7, "PBEsol": 10.7, "RPBE": 12.2, "spread": 1.5}, "400 °C": {"r²SCAN": 12.5, "PBEsol": 11.9, "RPBE": 12.8, "spread": 0.9}}, "in_r²SCAN": {"with_no_vacancy": {"distance_from_the_site_Å": 0.1, "neighbours": {"Pd": {"count": 10, "shortest_Å": 2.61, "mean_Å": 2.79}, "Si": {"count": 2, "shortest_Å": 2.77, "mean_Å": 2.81}}, "charge_e": 0.84, "volume_Å³": 13.9, "moment_μB": 0.0}, "at_the_start": {"neighbours": {"Pd": {"count": 9, "shortest_Å": 2.59, "mean_Å": 2.81}, "Si": {"count": 2, "shortest_Å": 2.73, "mean_Å": 2.81}}, "charge_e": 0.82, "volume_Å³": 15.3, "moment_μB": 0.0, "atoms_near": "Pd 0.44 0.75 -2.44; Pd -0.11 -1.11 2.44; Pd -2.07 -0.35 -1.68; Pd 2.11 -1.17 -1.21; Si 1.80 -1.79 1.00; Pd -2.49 -0.66 1.05; Pd 0.63 2.53 1.14; Si -1.38 1.22 2.21; Pd -1.78 2.27 -0.08; Pd 2.55 1.51 -0.72; Si 0.41 2.78 -1.24; Pd 2.30 0.39 2.01; Si -1.60 -2.84 1.29"}, "at_the_top": {"neighbours": {"Pd": {"count": 7, "shortest_Å": 2.57, "mean_Å": 2.78}, "Si": {"count": 1, "shortest_Å": 2.71, "mean_Å": 2.71}}, "charge_e": 0.81, "volume_Å³": 16.5, "moment_μB": 0.0, "atoms_near": "Pd -2.04 0.21 -1.55; Pd 0.62 1.31 -2.15; Pd 2.37 -0.58 -0.92; Pd -2.33 -0.15 1.28; Pd 0.08 -0.54 2.63; Si 2.08 -1.11 1.33; Si -1.11 1.69 2.38; Pd -1.58 2.73 0.13; Si -1.44 -2.37 1.57; Pd -0.05 -1.19 -2.99; Pd 0.80 3.01 1.40; Pd 2.74 2.07 -0.45; Si 0.57 3.31 -0.94"}, "moving_most_across_the_top": "the guest", "at_the_end": {"neighbours": {"Pd": {"count": 9, "shortest_Å": 2.67, "mean_Å": 2.9}, "Si": {"count": 1, "shortest_Å": 2.78, "mean_Å": 2.78}}, "charge_e": 0.78, "volume_Å³": 16.4, "moment_μB": 0.0}, "jump_Å": 2.54, "neighbours_left_behind": 9, "other_atoms_that_moved_over_1_Å": [], "band": [[0.0, 0.0], [0.2, 0.05], [0.6, 0.11], [1.1, -0.03], [1.7, -0.39], [2.1, -0.67], [2.4, -0.85], [2.5, -0.88]], "moved_with_spin": false, "rise_in_the_cell's_pressure_from_start_to_top_GPa": 0.26, "estimated_change_at_a_relaxed_volume_eV": {"barrier": -0.01}}}, {"hop": 4, "cell": 3, "between_sites_of": "Pd", "no_barrier": "The guest hardly rests at its start, as its path rises by under 0.05 eV, on the band or in the single points.", "no_binding": "The pair falls from its start with hardly any barrier, so that is no resting place.", "substitution_energy_eV": {"r²SCAN": 0.63, "PBEsol": 0.62, "RPBE": 0.72}, "barrier_of_the_host's_own_atom_eV": {"r²SCAN": 0.45, "PBEsol": 0.36, "RPBE": 0.44}, "vacancy's_formation_energy_with_no_guest_eV": {"r²SCAN": 1.2, "PBEsol": 1.44, "RPBE": 1.07}, "in_r²SCAN": {"with_no_vacancy": {"distance_from_the_site_Å": 0.2, "neighbours": {"Pd": {"count": 9, "shortest_Å": 2.72, "mean_Å": 2.81}, "Si": {"count": 3, "shortest_Å": 2.77, "mean_Å": 2.8}}, "charge_e": 0.74, "volume_Å³": 14.7, "moment_μB": 0.0}, "at_the_start": {"neighbours": {"Pd": {"count": 9, "shortest_Å": 2.64, "mean_Å": 2.91}, "Si": {"count": 3, "shortest_Å": 2.82, "mean_Å": 2.86}}, "charge_e": 0.75, "volume_Å³": 16.7, "moment_μB": 0.0, "atoms_near": "Pd -0.24 -0.73 2.53; Pd 0.40 -0.59 -2.62; Pd 2.30 1.07 -1.03; Si -2.31 0.17 1.60; Pd -2.28 -0.71 -1.54; Si -0.72 1.52 -2.30; Si 1.96 -1.13 1.85; Pd 1.94 1.41 1.67; Pd 0.11 2.94 -0.50; Pd 2.29 -1.83 -0.71; Pd -2.48 1.92 -0.41; Pd -0.85 2.33 2.02"}}}], "run_times": ["r²SCAN relaxations and elastic bands in our DFT code, for a hop into a vacancy, 4 runs (99 atoms): 26 to 36 s each on one H200.", "searches for lower electronic states, and single points in r²SCAN, PBEsol and RPBE, in our DFT code, 4 runs (99 atoms): 2,471 to 2,570 s each on 16 vCPUs (AMD EPYC, Intel Xeon).", "a search for paths on the learned potential PET-MAD-S 1.6, 4 runs (99 atoms): 58 to 557 s each on 4 vCPUs (AMD EPYC, Intel Xeon).", "r²SCAN relaxations and elastic bands in our DFT code, for a hop into a vacancy, 4 runs (99 atoms): 23 to 39 s each on one H100.", "searches for lower electronic states, and single points in r²SCAN, PBEsol and RPBE, in our DFT code, 9 runs (99 to 100 atoms): 31 to 88 s each on one H100.", "r²SCAN relaxations in our DFT code, of a guest on the host's site, 4 runs (100 atoms): 123 to 170 s each on 8 vCPUs (AMD EPYC 9755).", "r²SCAN relaxation of an element's crystal in our DFT code, 2 runs (1 atoms): 9 to 19 s each on 8 vCPUs (AMD EPYC).", "PBEsol relaxation of an element's crystal in our DFT code, 2 runs (1 atoms): 9 to 16 s each on 8 vCPUs (AMD EPYC).", "RPBE relaxation of an element's crystal in our DFT code, 2 runs (1 atoms): 8 to 20 s each on 8 vCPUs (AMD EPYC).", "searches for lower electronic states, and single points in r²SCAN, PBEsol and RPBE, in our DFT code, 2 runs (100 atoms): 31 to 34 s each on one H200."]}